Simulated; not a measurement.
{"formula": "AgHg2AlS4", "space_group": "I-42m", "property": "relaxed structure and formation energy", "method": {"name": "r²SCAN", "program": "dft", "known_error": "On compounds other than oxides and halides in our tests, it missed measured formation enthalpies by 0.06 eV per atom and volumes by 1.6% on average. Its competing phases and elements may have used any of our builds. Put on one zero, their energies agreed within 0.13 meV per atom in nine of ten, but about one magnetic run in fifty ended in another state."}, "notes": ["A learned potential took the relaxation's first steps, and DFT finished it. No distortion of lower symmetry was looked for, except any that an order of spins or orbitals brings, so the crystal may be unstable against one.", "The values with spin–orbit coupling rest on a further run, with no atom moved. All the others leave it out.", "The hull is built from a list of measured and predicted phases of these elements, in the same method. Most of those were relaxed by a learned potential and then loosely by DFT, which in a few left the potential's cell as it was.", "In our tests the cohesive energies of 22 transition metals missed by 0.4 eV per atom on average, and a compound carries its elements' errors in proportion.", "Our list of phases has no other structure of this formula, so none was compared.", "r²SCAN puts Cu's and Ag's filled d levels too high, so such a compound's gap is typically 0.6 to 1.1 eV too narrow, and can close."], "structure": {"cell": {"a": 5.837, "c": 11.056}, "sites": [["Ag", "2a", 0, 0, 0], ["Hg", "4d", 0, 0.5, 0.25], ["Al", "2b", 0, 0, 0.5], ["S", "8i", 0.2283, 0.2283, 0.3865]], "relaxed_in": "r²SCAN", "before_relaxation": {"source": "a calculated one, made by putting other elements into a structure from the Materials Project or the Crystallography Open Database and relaxing it with the learned potential PET-OMat", "space_group": "I-42m", "cell": {"a": 5.869, "c": 11.238}, "sites": [["Ag", "2a", 0, 0, 0], ["Hg", "4d", 0, 0.5, 0.25], ["Al", "2b", 0, 0, 0.5], ["S", "8i", 0.2289, 0.2289, 0.3872]]}}, "values": {"formation_energy_eV_per_atom": -0.554, "energy_above_hull_meV_per_atom": 22, "cohesive_energy_eV_per_atom": 2.96, "band_gap_eV": 0.87, "gap_is_direct": false, "least_direct_gap_eV": 0.91, "density_g_per_cm3": 5.86, "volume_Å3_per_atom": 23.54, "magnetic_order": "none", "formation_energy_with_spin_orbit_eV_per_atom": -0.561, "band_gap_with_spin_orbit_eV": 0.84, "least_direct_gap_with_spin_orbit_eV": 0.9, "dimensions_of_bonding": 3, "is_polar": false, "nearest_neighbours_Å": {"Al–S": 2.26, "Hg–S": 2.56, "Ag–S": 2.57}, "neighbours": {"Ag": "4 S at 2.57 Å [AgS₄ tetrahedron, angles 104 to 122°]", "Hg": "4 S at 2.56 Å [HgS₄ tetrahedron]", "Al": "4 S at 2.26 Å [AlS₄ tetrahedron]", "S": "1 Al at 2.26 Å, 2 Hg at 2.56 Å and 1 Ag at 2.57 Å"}, "lowest_mixture_of_other_formulas": [{"formula": "HgS", "space_group": "P3_221", "share_of_atoms": 0.5, "formation_energy_eV_per_atom": -0.24, "structure_is_from": "the Materials Project"}, {"formula": "AgAlS2", "space_group": "I-42d", "share_of_atoms": 0.5, "formation_energy_eV_per_atom": -0.913, "structure_is_from": "the Materials Project"}], "energy_above_that_mixture_meV_per_atom": 22}, "notes_on_the_results": {"notes": ["Through its 4 S, Ag shares corners with 8 Hg and 4 Al. Through its 4 S, Hg shares corners with 4 Ag, 4 Hg (Hg–S–Hg 107°) and 4 Al. Through its 4 S, Al shares corners with 4 Ag and 8 Hg.", "The formation energy is relative to fcc Ag, solid Hg, fcc Al and orthorhombic S₈.", "No moments survive from a start with parallel spins.", "The band gap is indirect, from a point near k = (0.53, 0, 0.03) to Γ. The least direct gap lies at Γ. Here k is in the reciprocal axes of the conventional cell."]}, "run_times": {"relaxation_and_ground_state": ["r²SCAN single point, 4 runs (8 atoms): from 4 s (75 k-points) to 9 s (75 k-points, spin-polarised) on 4 vCPUs (AMD EPYC), summing to 27 s.", "r²SCAN relaxation (8 atoms, 5×5×5 k-mesh, 5 steps): 9 s on 4 vCPUs (AMD EPYC).", "r²SCAN single point with band energies, 3 runs (8 atoms, 147 k-points): from 7 s (bands at 11 k-points) to 13 s (bands at 70 k-points) on 4 vCPUs (AMD EPYC), summing to 28 s.", "r²SCAN+SOC single point with band energies (8 atoms, 75 k-points, bands at 9 k-points): 15 s on 4 vCPUs (AMD EPYC).", "Together these used 5.3 vCPU-minutes."]}}